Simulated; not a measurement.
{"what": "The passage of one Cl atom through monolayer h-BN with a four-atom hole (one N and its three neighbours) whose 6 rim atoms are replaced by O.", "series": ["Non-metal atoms through monolayer h-BN with a four-atom hole (one N and its three neighbours) whose 6 rim atoms are replaced by O (the atom changes)", "Cl atoms through openings in monolayer h-BN (the opening changes)"], "method": "Plane-wave PAW DFT in VASP 6.6.1, with Gaussian smearing of 0.01 eV, and a correction of the energy for the cell's dipole. Structures, and every value that names no other method, are from r²SCAN+rVV10 on Γ alone, at its own lattice constant. Structures, paths and vibrations are on quicker settings (450 eV, coarser grids and softer datasets), and the values under energies are single points at 500 eV. At each minimum and top the next lower total moment was tried too. So was the next higher, if the free guest and the empty sheet have that much, if moments were opposed, or if the gap for turning a spin was under 1.2 eV. Where a low-lying state had two or more unpaired electrons on separate atoms, one start with those opposed was tried as well. The values of HSE06+D3(BJ), rev-vdW-DF2, RPBE+D3(0) are single points at those structures, from r²SCAN+rVV10's lowest spin state and any of another total within 0.4 eV, and not their own minima or saddles. D3 is added by the library dftd3, with no three-body term. The periodic cell is neutral, with one guest, and the sheet free-standing, with no substrate or field. Spin is collinear, with no spin–orbit coupling. Energies are static, with no zero-point or thermal terms, except where they say so.", "search": "The learned potential PET-MAD-S 1.6 proposed the structures: it dropped the atom on up to ten spots of each face (or of one, where they're alike) and put it at 16 random places in the sheet, all within 3.1 Å of the defect's middle, and relaxed 2 ways through, of which 1 had its minima relaxed in DFT. The minima and tops given here were then relaxed in r²SCAN+rVV10, with every atom free and the cell fixed, by our own optimiser. A hop's images were roughly relaxed across it, each with a spring to its proposed place, and its saddle was then converged with no spring. A saddle's order was tested only in the guest's own vibrations. The atom was also dropped into the widest channel in r²SCAN+rVV10 itself, and straight over the potential's best landing if that lay within the sheet and no other drop had reached it. The potential disfavours an unbonded atom, so DFT also tried it in the widest straight channel, which promised no lower way. The path is the lowest over all those hops, which may be joined through copies by symmetry. Hops that looked far lower than the highest weren't climbed. No path was tried on which the atom stays behind in place of one of the sheet's, or carries one away, so a lower route may exist.", "lab_check": "This kind missed its only measured barrier: r²SCAN+rVV10 gives 4.2 eV for H through flat graphene, four times the 1.0 eV that one lab infers for it (Sun et al., arXiv:1912.09220), perhaps of another process. H's binding to graphene is within 3% of a value inferred from its lifetime on graphite, and Si's bond in graphene's vacancy within 4% of its imaged length. Six of seven observed sites or moments are right. The exception is H on h-BN, which is seen on B in a thin film, and here rests unbonded. Nothing is checked for the chalcogenides, or for a barrier at a defect.", "known_errors": "The search can miss a lower path or minimum. Two random cases that were searched again, harder and from another seed, gave the same within 1 meV, which is too few to say how often. The cell's size is still untested for atoms. The other functionals are at the main one's lattice constant, so part of their spread is strain. In graphene and h-BN, RPBE gains about 0.8 eV for each Å by which the sheet's bonds lengthen in all, which can be most of a low barrier, and rev-vdW-DF2 a third of that. ", "definitions": "A minimum counts if the guest has pulled none of the sheet's atoms from its place and lies within 3.9 Å of the defect's axis, or else only where no other was found. A landing is the lowest such one that an atom dropped from that side relaxed into, which can lie within the sheet, or any lower one on the paths at over 0.5 Å from the middle on that side, if the way from there has the same top. A barrier is the path's top over that landing, so it leaves out the energy to get away again afterwards. The binding energy is the free atom's and the empty sheet's, less that of the deepest minimum that counts, which needn't lie on the path. A height is over the sheet's middle plane, as that lies about the atom. ", "empty_sheet": {"cell": "B33O6N29", "lattice_constant_A": 2.498, "faces_are_alike": true, "widest_straight_channel_radius_to_the_nuclei_A": 2.55, "buckling_A": 0.01, "cell_moment_muB": 0, "gap_between_the_cells_levels_at_Γ_eV": {"r²SCAN+rVV10": 5.37, "HSE06+D3(BJ)": 5.85}, "about": "It was relaxed from the lowest form that an earlier search, in our DFT code, had found from starts near the plain cut. One whose atoms have hopped to other sites could be lower.", "largest_move_as_the_opening_relaxed_A": 0.1}, "free_atom_moment_muB": {"r²SCAN+rVV10": 1.0, "HSE06+D3(BJ)": 1.0, "rev-vdW-DF2": 1.0, "RPBE+D3(0)": 1.0}, "outcome": "A trap lies on the path, out of which the atom has to climb about 1.4 eV in r²SCAN+rVV10, more than the barrier from above. In r²SCAN+rVV10 the top lies 0.8 eV over the free atom, so a landed atom leaves the sheet more easily than it passes, unless leaving has as high a barrier, which wasn't calculated.", "energies": {"barrier_from_above_eV": {"r²SCAN+rVV10": 1.18, "HSE06+D3(BJ)": 1.25, "rev-vdW-DF2": 1.24, "RPBE+D3(0)": 1.47}, "binding_energy_eV": {"r²SCAN+rVV10": 0.35, "HSE06+D3(BJ)": 0.23, "rev-vdW-DF2": 0.42, "RPBE+D3(0)": 0.32}, "top_over_the_free_atom_eV": {"r²SCAN+rVV10": 0.84, "HSE06+D3(BJ)": 1.02, "rev-vdW-DF2": 0.82, "RPBE+D3(0)": 1.15}, "deepest_minimum_over_half_a_molecule_of_Cl₂_eV": {"r²SCAN+rVV10": 0.94, "HSE06+D3(BJ)": 1.08, "rev-vdW-DF2": 1.0, "RPBE+D3(0)": 0.98}, "top_over_half_a_molecule_of_Cl₂_eV": {"r²SCAN+rVV10": 2.13, "HSE06+D3(BJ)": 2.33, "rev-vdW-DF2": 2.23, "RPBE+D3(0)": 2.45}, "deepest_minimum_over_an_adatom_on_the_perfect_sheet_eV": {"r²SCAN+rVV10": 0.29, "HSE06+D3(BJ)": 0.26, "rev-vdW-DF2": 0.32, "RPBE+D3(0)": 0.3}, "top_over_an_adatom_on_the_perfect_sheet_eV": {"r²SCAN+rVV10": 1.47, "HSE06+D3(BJ)": 1.52, "rev-vdW-DF2": 1.56, "RPBE+D3(0)": 1.77}}, "agreement": {"barrier_from_above": "The 4 functionals span 0.29 eV (25% of r²SCAN+rVV10's value), and agree on the sign.", "binding_energy": "The 4 functionals span 0.19 eV (54% of r²SCAN+rVV10's value), and agree on the sign.", "top_over_the_free_atom": "The 4 functionals span 0.33 eV (39% of r²SCAN+rVV10's value), and agree on the sign."}, "the_guest's_vibrations_per_cm": {"about": "Harmonic, and negative where imaginary. The sheet is held still, so the top's lowest, which is taken as the one along the path, can be real. Those under about 100, or 200 for H, are within the noise.", "at_the_landing_from_above": [-53, 48, 106], "at_the_top": [-114, 222, 233]}, "what_zero_point_energy_would_add_to_the_barrier_eV": 0.02, "landing_from_above": {"height_A": 2.49, "nearest_neighbours_A": {"O": [2.57]}, "moment_in_the_guest's_paw_sphere_muB": 0.64, "guest_bader_charge_e": -0.13, "largest_move_of_a_sheet_atom_A": 0.07, "cell_moment_muB": {"r²SCAN+rVV10": 1.0, "HSE06+D3(BJ)": 1.0, "rev-vdW-DF2": 1.0, "RPBE+D3(0)": 1.0}, "gap_between_the_cells_levels_at_Γ_eV": {"r²SCAN+rVV10": 0.54, "HSE06+D3(BJ)": 1.47}}, "top_of_the_path": {"height_A": 0.05, "nearest_neighbours_A": {"O": [2.59, 2.61, 2.62, 2.64, 2.71, 2.71], "B": [2.96, 2.97, 3.0]}, "moment_in_the_guest's_paw_sphere_muB": 0.67, "guest_bader_charge_e": -0.09, "largest_move_of_a_sheet_atom_A": 0.64, "cell_moment_muB": {"r²SCAN+rVV10": 1.0, "HSE06+D3(BJ)": 1.0, "rev-vdW-DF2": 1.0, "RPBE+D3(0)": 1.0}, "gap_between_the_cells_levels_at_Γ_eV": {"r²SCAN+rVV10": 1.09, "HSE06+D3(BJ)": 2.33}, "energy_of_deforming_the_sheet_alone_eV": 0.3}, "held_in_the_widest_channel": {"about": "In r²SCAN+rVV10 on the quicker settings, with the atom held at the height at which that is narrowest, and all else roughly relaxed on a spring. It needn't be a minimum or a saddle.", "over_the_free_atom_eV": 0.9}, "lower_minimum_away_from_the_opening": {"under_the_deepest_that_counts_on_the_quicker_settings_eV": 0.25, "height_A": 2.56, "from_the_axis_A": 4.94, "nearest_neighbours_A": {"N": [2.54]}}, "path": {"about": "From above to below, in r²SCAN+rVV10 on the quicker settings. Energies count from the landing from above, and the images' include the smearing's entropy. Images are only roughly relaxed, on springs, and can lie a few per cent over a saddle. Of two humps in a hop that mirror each other only one was climbed.", "steps": [{"minimum_eV": 0.0, "height_A": 2.49, "nearest_neighbours_A": {"O": [2.57]}}, {"hop": "it gave no reliable top, but its images lie well under the highest hop's", "highest_image_eV": 0.06}, {"minimum_eV": -0.25, "height_A": 2.56, "nearest_neighbours_A": {"N": [2.54]}}, {"hop": "not climbed, as it looked far lower than the highest"}, {"minimum_eV": -0.24, "height_A": 2.57, "nearest_neighbours_A": {"N": [2.54], "B": [2.91]}}, {"hop": "climbed", "top_eV": 1.16, "images_height_A": [2.57, 2.52, 2.36, 2.4, 2.43, 2.58, 2.5, 2.49, 2.46, 1.92, 1.23, 0.53, 0.05, -0.85, -1.53, -2.2, -2.45, -2.51, -2.38, -2.38, -2.39, -2.53, -2.56], "images_eV": [-0.24, -0.18, 0.03, 0.21, 0.08, 0.03, 0.03, 0.06, 0.09, 0.12, 0.38, 0.88, 1.16, 0.64, 0.23, 0.06, 0.05, 0.03, 0.11, 0.14, 0.05, -0.18, -0.25], "images_cell_moment_muB": [1.0, 1.0, 1.0, 1.0, 1.0, 1.0, 1.0, 1.0, 1.0, 1.0, 1.0, 1.0, 1.0, 1.0, 1.0, 1.0, 1.0, 1.0, 1.0, 1.0, 1.0, 1.0, 1.0], "its_dips_relaxed": [{"minimum_eV": 0.0, "height_A": 2.48, "nearest_neighbours_A": {"O": [2.57]}}, {"minimum_eV": 0.0, "height_A": -2.47, "nearest_neighbours_A": {"O": [2.58]}}]}, {"minimum_eV": -0.25, "height_A": -2.56, "nearest_neighbours_A": {"N": [2.54]}}, {"hop": "it gave no reliable top, but its images lie well under the highest hop's", "highest_image_eV": 0.06}, {"minimum_eV": 0.0, "height_A": -2.49, "nearest_neighbours_A": {"O": [2.57]}}], "crosses_this_far_from_the_axis_A": 0.0}, "structures": {"about": "Cartesian positions in Å, from r²SCAN+rVV10, of the guest and then of 24 of the sheet's atoms about its way.", "cell": [[14.99, 0.0, 0.0], [-7.495, 12.982, 0.0], [0.0, 0.0, 14.0]], "empty": ["B -2.44 2.88 0.00", "O -1.20 2.25 0.00", "B 1.27 -3.55 0.00", "N 2.50 -4.32 0.00", "O 1.35 -2.17 0.00", "O 2.55 -0.08 0.00", "B 0.00 2.92 0.00", "O 1.20 2.25 0.00", "N 0.00 4.36 0.00", "B 2.53 -1.46 0.00", "N 3.77 -2.18 0.00", "B 3.71 0.67 0.00", "B 2.44 2.88 0.00", "N 3.69 2.13 0.00", "N -4.99 -0.01 0.00", "N -2.50 -4.32 0.00", "N -3.77 -2.18 0.00", "B -3.71 0.67 0.00", "O -2.55 -0.08 0.00", "N -3.69 2.13 0.00", "B -1.27 -3.55 0.00", "N 0.00 -4.26 0.00", "B -2.53 -1.46 0.00", "O -1.35 -2.17 0.00"], "landing_from_above": ["Cl -0.77 -1.79 2.49", "B -2.44 2.88 0.00", "O -1.20 2.25 -0.02", "B 1.28 -3.55 -0.03", "N 2.50 -4.32 0.00", "O 1.35 -2.17 -0.08", "O 2.55 -0.09 -0.06", "B 0.00 2.92 -0.01", "O 1.20 2.25 -0.03", "N 0.00 4.36 0.01", "B 2.53 -1.46 -0.04", "N 3.77 -2.18 0.00", "B 3.71 0.67 -0.03", "B 2.44 2.88 -0.02", "N 3.68 2.13 -0.03", "N -4.99 -0.01 0.01", "N -2.50 -4.32 0.00", "N -3.77 -2.18 0.02", "B -3.71 0.68 0.01", "O -2.55 -0.08 0.01", "N -3.69 2.13 0.00", "B -1.27 -3.56 0.00", "N 0.00 -4.26 -0.03", "B -2.54 -1.45 0.02", "O -1.35 -2.17 0.01"], "top_of_the_path": ["Cl -0.01 -0.05 0.06", "B -2.45 2.88 0.15", "O -1.20 2.28 0.06", "B 1.28 -3.56 -0.11", "N 2.50 -4.32 -0.06", "O 1.38 -2.19 -0.36", "O 2.63 -0.11 -0.56", "B 0.00 2.95 -0.04", "O 1.21 2.29 -0.15", "N 0.00 4.37 -0.04", "B 2.56 -1.47 -0.38", "N 3.79 -2.19 -0.19", "B 3.75 0.67 -0.35", "B 2.45 2.89 -0.19", "N 3.70 2.13 -0.26", "N -5.01 -0.01 0.19", "N -2.51 -4.33 0.10", "N -3.79 -2.19 0.21", "B -3.75 0.66 0.36", "O -2.65 -0.11 0.63", "N -3.69 2.12 0.24", "B -1.29 -3.56 0.21", "N 0.00 -4.24 0.05", "B -2.57 -1.48 0.45", "O -1.40 -2.22 0.50"]}, "run_times": ["r²SCAN+rVV10 relaxations of the perfect sheet's unit in VASP, at eight lattice constants (2 atoms): 412 s on 8 vCPUs (AMD EPYC).", "r²SCAN+rVV10 relaxation in VASP, with any trials of other spin states, 10 runs (68 to 69 atoms): 237 to 6,031 s each on 16 vCPUs (AMD EPYC, Intel Xeon).", "a search for resting places and paths, by the learned potential PET-MAD-S 1.6 (69 atoms): 663 s on 8 vCPUs (AMD EPYC).", "r²SCAN+rVV10 relaxation of one image across its path, in VASP, 32 runs (69 atoms): 722 to 4,505 s each on 16 vCPUs (AMD EPYC, Intel Xeon).", "r²SCAN+rVV10 search for a saddle in VASP, with the guest's vibrations and any trials of other spin states there (69 atoms): 3,884 s on 16 vCPUs (AMD EPYC).", "r²SCAN+rVV10 search for a saddle in VASP, which didn't settle, 2 runs (69 atoms): 8,065 to 13,204 s each on 16 vCPUs (Intel Xeon).", "single points in VASP, with any trials of other spin states, by r²SCAN+rVV10, rev-vdW-DF2, RPBE+D3(0), 3 runs (68 to 69 atoms): 576 to 1,712 s each on 16 vCPUs (AMD EPYC).", "single points in VASP, with any trials of other spin states, by r²SCAN+rVV10, HSE06+D3(BJ), 3 runs (68 to 69 atoms): 384 to 607 s each on 32 vCPUs (AMD EPYC, Intel Xeon).", "single points in VASP, with any trials of other spin states, by r²SCAN+rVV10 (68 atoms): 242 s on 16 vCPUs (AMD EPYC).", "the guest's vibrations by finite differences, in r²SCAN+rVV10, in VASP (69 atoms): 956 s on 16 vCPUs (AMD EPYC).", "single points in VASP, with any trials of other spin states, by r²SCAN+rVV10, rev-vdW-DF2, RPBE+D3(0), 2 runs (1 to 2 atoms): 132 to 431 s each on 8 vCPUs (AMD EPYC).", "single points in VASP, with any trials of other spin states, by r²SCAN+rVV10, HSE06+D3(BJ), 2 runs (1 to 2 atoms): 121 to 284 s each on 8 vCPUs (AMD EPYC).", "single points in VASP, with any trials of other spin states, by r²SCAN+rVV10 (1 atoms): 139 s on 8 vCPUs (AMD EPYC).", "r²SCAN+rVV10 relaxation in VASP, with any trials of other spin states (2 atoms): 203 s on 8 vCPUs (Intel Xeon)."]}